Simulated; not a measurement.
{"material": "Cu(111) on Mg₂SiO₄(100) (olivine structure)", "family": "metal films on oxides and halides", "design": {"metal": "Cu(111)", "substrate": "Mg2SiO4(100)"}, "interface": "Cu(111) on Mg₂SiO₄(100) (olivine structure)", "metal_structure": "fcc", "model": "A clean film on a clean face, at 0 K. It is strained to a common cell with at least six of its atoms to a layer, and never to a smaller one or a multiple of that, even where the two lattices match, so it usually meets the face at many different sites. The work of adhesion is the work to part them, or twice the metal's surface energy if that is less. The contact angle follows from it by the Young–Dupré equation.", "method": "r²SCAN+rVV10 with PAW at 450 eV, in the DFT code. The learned potential PET-MAD searched for the face's reconstruction and the film's placing, and DFT relaxed the lowest that it found, with the ceramic's lower half held and the film's outer layers rigid. There is no dipole correction. Each material's crystal and surface energy, and an insulator's band edges, were calculated once beforehand, and aren't among this design's timed runs.", "check_against_measurements": {"summary": "The work of adhesion was compared with published wetting, mostly read at second hand (Harding 1970, Ogino 1973, Li 1992, Gladkikh 2015, and others). Nearly all is of liquid drops, whose works were divided by 0.78, the median ratio of the liquids' measured tensions to the calculated surface energies. On 46 pairs, changes were 0.73 J/m² off, against 0.84 for predicting none, but changes of substrate alone were no better than predicting none, and Fe, Co and Ni on silica came out about 1 J/m² too low. So the least change is supported only for a change of metal. A single contact angle, fitted to all pairs, does better, at 0.60. Pairs that reacted in the laboratory were left out, though some are allowed here, such as Ti on MgO. The angle was not scored, and the height and the barrier are unchecked. Three pairs that were found later, on Y₂O₃ and BaTiO₃, were missed by 0.4 to 0.6 J/m², and leave those figures nearly as they are. Only 16 of the listed crystals were compared, so the rest are unchecked, as are films of Sb, Bi and compounds.", "properties": {"work of adhesion": {"bar": "missed, with an error in a change of 0.73 J/m² where at most 0.45 was allowed, and 73% of signs right where 80% were needed", "least_change_taken_as_resolved": "0.8 J/m²"}}, "failed": {"a work of adhesion's change between two substrates": "an error in a change of 0.68 J/m², against a bar of 0.45 and 0.60 for predicting no change"}}, "work_of_adhesion_J_per_m2": 0.84, "work_to_part_J_per_m2": 0.84, "work_to_part_before_sides_relax_J_per_m2": 1.02, "work_to_part_by_PET_MAD_J_per_m2": 0.59, "given_back_as_sides_relax_J_per_m2": {"film": 0.1, "ceramic": 0.07}, "contact_angle_degrees": 123, "metal_surface_energy_J_per_m2": 1.85, "ceramic_surface_energy_mean_of_both_faces_J_per_m2": 1.37, "first_layer_above_highest_ceramic_atom_angstrom": 2.19, "first_layer_to_nearest_ceramic_atom": {"Cu–Mg": {"least_angstrom": 2.46, "mean_angstrom": 3.08, "film_atoms": 15, "film_atoms_near_the_least": 4, "near_means_within_angstrom": 0.35}, "Cu–O": {"least_angstrom": 2.27, "mean_angstrom": 2.94, "film_atoms": 15, "film_atoms_near_the_least": 4, "near_means_within_angstrom": 0.35}, "Cu–Si": {"least_angstrom": 3.15, "mean_angstrom": 3.84, "film_atoms": 15, "film_atoms_near_the_least": 4, "near_means_within_angstrom": 0.35}}, "in_the_top_angstrom_of_a_cell_of_the_bare_face": "1 Mg, 2 O and 1 Si", "area_angstrom2": 84.7, "film_principal_strains": [0.021, 0.0079], "angle_as_laid_between_film_shortest_in_plane_bond_and_face_shortest_repeat_degrees": 8.9, "k_mesh": [4, 3, 1], "electron_barrier_with_HSE06_edges_eV": 3.62, "ceramic_HSE06_gap_on_its_mesh_eV": 6.75, "barrier_range_over_the_middle_atoms_eV": 0.32, "barrier_definition": "The bulk's HSE06 conduction edge, lined up on the electrostatic potential at the slab's middle atoms, less the slab's r²SCAN+rVV10 Fermi level. The range is the span of those atoms' line-ups. That span is between single sites of a thin, relaxed slab, and isn't the mean's error. In 173 test designs the innermost atoms alone moved the mean by at most about 0.25 eV.", "bulk_HSE06_and_r2SCAN_edges_seconds_on_16_CPUs": 66, "crystals": ["Mg₂SiO₄ is indexed in Pnma, with a = 10.146 Å, b = 5.956 Å, c = 4.743 Å, as DFT relaxed it. It started from the Crystallography Open Database's entry 9014297, which PET-MAD relaxed first."], "structure_relaxed_by_PET_MAD": {"cell_angstrom": [[-5.956, 4.743, 0.0], [-5.956, -9.486, 0.0], [0.0, 0.0, 28.295]], "elements": ["Mg", "Mg", "Mg", "O", "O", "O", "O", "O", "O", "Si", "Si", "Si", "O", "O", "O", "O", "O", "O", "Mg", "Mg", "Mg", "Mg", "Mg", "Mg", "O", "O", "O", "O", "O", "O", "Si", "Si", "Si", "O", "O", "O", "O", "O", "O", "Mg", "Mg", "Mg", "Mg", "Mg", "Mg", "O", "O", "O", "O", "O", "O", "Si", "Si", "Si", "O", "O", "O", "O", "O", "O", "Mg", "Mg", "Mg", "Mg", "Mg", "Mg", "O", "O", "O", "O", "O", "O", "Si", "Si", "Si", "O", "O", "O", "O", "O", "O", "Mg", "Mg", "Mg", "Cu", "Cu", "Cu", "Cu", "Cu", "Cu", "Cu", "Cu", "Cu", "Cu", "Cu", "Cu", "Cu", "Cu", "Cu", "Cu", "Cu", "Cu", "Cu", "Cu", "Cu", "Cu", "Cu", "Cu", "Cu", "Cu", "Cu", "Cu", "Cu", "Cu", "Cu", "Cu", "Cu", "Cu", "Cu", "Cu", "Cu", "Cu", "Cu", "Cu", "Cu", "Cu", "Cu", "Cu", "Cu", "Cu", "Cu", "Cu", "Cu", "Cu", "Cu", "Cu", "Cu", "Cu", "Cu", "Cu", "Cu", "Cu", "Cu", "Cu"], "positions_angstrom": [[-7.447, -2.17, 5.5], [-7.447, -6.914, 5.5], [-1.492, -2.17, 5.5], [-9.093, -1.334, 5.678], [-9.093, -6.077, 5.678], [-3.137, -1.334, 5.678], [-5.801, -6.078, 5.678], [-5.801, 3.409, 5.678], [-5.801, -1.334, 5.678], [-4.469, -6.73, 6.356], [-4.469, 2.757, 6.356], [-4.469, -1.987, 6.356], [-10.424, -3.578, 6.511], [-4.469, 1.166, 6.511], [-4.469, -3.578, 6.511], [-7.447, -3.488, 6.859], [-7.447, -8.232, 6.859], [-7.447, 1.255, 6.859], [-5.908, -4.72, 7.341], [-11.864, -4.72, 7.341], [-5.908, 0.024, 7.341], [-8.986, -4.72, 7.342], [-3.03, 0.024, 7.342], [-3.03, -4.72, 7.342], [-4.469, -6.024, 7.875], [-4.469, 3.463, 7.875], [-4.469, -1.28, 7.875], [-7.446, -1.132, 8.245], [-7.446, -5.875, 8.245], [-1.491, -1.132, 8.245], [-7.446, -2.739, 8.363], [-7.446, -7.482, 8.363], [-7.446, 2.004, 8.363], [-8.743, -3.445, 9.05], [-2.788, 1.299, 9.05], [-2.788, -3.445, 9.05], [-6.149, -3.444, 9.05], [-6.149, -8.188, 9.05], [-6.149, 1.299, 9.05], [-10.422, -2.413, 9.618], [-4.467, 2.33, 9.618], [-4.467, -2.413, 9.618], [-7.447, -0.037, 10.222], [-7.449, -4.785, 10.202], [-1.493, -0.041, 10.221], [-9.124, -1.067, 10.746], [-9.134, -5.821, 10.748], [-3.167, -1.068, 10.765], [-5.764, -5.812, 10.738], [-5.774, 3.666, 10.756], [-5.761, -1.063, 10.753], [-4.468, -5.101, 11.436], [-10.43, -5.107, 11.443], [-4.466, -0.361, 11.453], [-10.435, -3.499, 11.519], [-4.467, 1.249, 11.566], [-4.46, -3.49, 11.525], [-7.447, -3.657, 11.902], [-1.503, 1.069, 11.978], [-7.441, 1.082, 11.974], [-5.987, -2.363, 12.473], [-5.987, -7.101, 12.463], [-5.996, 2.39, 12.486], [-8.904, -2.36, 12.468], [-8.9, -7.094, 12.468], [-2.954, -2.358, 12.503], [-4.47, -5.856, 12.922], [-10.428, -5.85, 12.939], [-4.471, -1.093, 12.952], [-7.441, -1.231, 13.31], [-7.45, -5.971, 13.284], [-1.48, -1.228, 13.336], [-7.448, -4.376, 13.412], [-1.467, 0.362, 13.49], [-7.469, 0.354, 13.478], [-8.786, -3.723, 14.078], [-2.792, 0.993, 14.228], [-2.867, -3.757, 14.142], [-6.106, -3.725, 14.075], [-6.079, -8.444, 14.146], [-6.157, 1.029, 14.212], [-10.402, -4.682, 14.46], [-4.486, 0.079, 14.466], [-4.512, -4.707, 14.447], [-6.607, 1.429, 16.458], [-8.684, 3.041, 16.647], [-9.04, 0.51, 16.645], [-9.504, -2.005, 16.652], [-10.663, 4.549, 16.91], [-11.048, 2.087, 16.68], [-11.472, -0.476, 16.789], [-11.871, -2.996, 16.495], [-6.295, 3.983, 16.69], [-13.029, 3.656, 16.676], [-13.46, 1.145, 16.611], [-13.857, -1.365, 16.659], [-8.372, 5.579, 16.481], [-15.816, 0.187, 16.891], [-10.266, 7.209, 16.709], [-5.802, 2.579, 18.675], [-7.786, 4.207, 18.648], [-8.121, 1.654, 18.639], [-8.56, -0.872, 18.683], [-9.719, 5.79, 18.726], [-10.118, 3.177, 18.767], [-10.519, 0.696, 18.716], [-10.958, -1.886, 18.697], [-11.377, -4.352, 18.735], [-12.171, 4.832, 18.73], [-12.52, 2.275, 18.683], [-12.946, -0.24, 18.707], [-13.318, -2.798, 18.603], [-14.874, 1.376, 18.733], [-15.286, -1.217, 18.767], [-4.859, 3.748, 20.739], [-6.844, 5.329, 20.739], [-7.241, 2.799, 20.739], [-7.638, 0.269, 20.739], [-8.829, 6.91, 20.739], [-9.226, 4.38, 20.739], [-9.624, 1.85, 20.739], [-10.02, -0.679, 20.739], [-10.418, -3.209, 20.739], [-11.212, 5.961, 20.739], [-11.609, 3.431, 20.739], [-12.006, 0.902, 20.739], [-12.403, -1.628, 20.739], [-13.991, 2.483, 20.739], [-14.388, -0.047, 20.739], [-6.712, 1.429, 22.795], [-8.697, 3.01, 22.795], [-9.094, 0.48, 22.795], [-9.491, -2.05, 22.795], [-10.682, 4.591, 22.795], [-11.079, 2.061, 22.795], [-11.476, -0.468, 22.795], [-11.873, -2.998, 22.795], [-6.315, 3.958, 22.795], [-13.064, 3.642, 22.795], [-13.462, 1.112, 22.795], [-13.859, -1.417, 22.795], [-8.3, 5.54, 22.795], [-15.844, 0.164, 22.795], [-10.285, 7.121, 22.795]]}, "structure_relaxed_by_DFT": {"cell_angstrom": [[-5.956, 4.743, 0.0], [-5.956, -9.486, 0.0], [0.0, 0.0, 28.295]], "elements": ["Mg", "Mg", "Mg", "O", "O", "O", "O", "O", "O", "Si", "Si", "Si", "O", "O", "O", "O", "O", "O", "Mg", "Mg", "Mg", "Mg", "Mg", "Mg", "O", "O", "O", "O", "O", "O", "Si", "Si", "Si", "O", "O", "O", "O", "O", "O", "Mg", "Mg", "Mg", "Mg", "Mg", "Mg", "O", "O", "O", "O", "O", "O", "Si", "Si", "Si", "O", "O", "O", "O", "O", "O", "Mg", "Mg", "Mg", "Mg", "Mg", "Mg", "O", "O", "O", "O", "O", "O", "Si", "Si", "Si", "O", "O", "O", "O", "O", "O", "Mg", "Mg", "Mg", "Cu", "Cu", "Cu", "Cu", "Cu", "Cu", "Cu", "Cu", "Cu", "Cu", "Cu", "Cu", "Cu", "Cu", "Cu", "Cu", "Cu", "Cu", "Cu", "Cu", "Cu", "Cu", "Cu", "Cu", "Cu", "Cu", "Cu", "Cu", "Cu", "Cu", "Cu", "Cu", "Cu", "Cu", "Cu", "Cu", "Cu", "Cu", "Cu", "Cu", "Cu", "Cu", "Cu", "Cu", "Cu", "Cu", "Cu", "Cu", "Cu", "Cu", "Cu", "Cu", "Cu", "Cu", "Cu", "Cu", "Cu", "Cu", "Cu", "Cu"], "positions_angstrom": [[-7.447, -2.17, 5.5], [-7.447, -6.914, 5.5], [-1.492, -2.17, 5.5], [-9.093, -1.334, 5.678], [-9.093, -6.077, 5.678], [-3.137, -1.334, 5.678], [-5.801, -6.078, 5.678], [-5.801, 3.409, 5.678], [-5.801, -1.334, 5.678], [-4.469, -6.73, 6.356], [-4.469, 2.757, 6.356], [-4.469, -1.987, 6.356], [-10.424, -3.578, 6.511], [-4.469, 1.166, 6.511], [-4.469, -3.578, 6.511], [-7.447, -3.488, 6.859], [-7.447, -8.232, 6.859], [-7.447, 1.255, 6.859], [-5.908, -4.72, 7.341], [-11.864, -4.72, 7.341], [-5.908, 0.024, 7.341], [-8.986, -4.72, 7.342], [-3.03, 0.024, 7.342], [-3.03, -4.72, 7.342], [-4.469, -6.024, 7.875], [-4.469, 3.463, 7.875], [-4.469, -1.28, 7.875], [-7.446, -1.132, 8.245], [-7.446, -5.875, 8.245], [-1.491, -1.132, 8.245], [-7.446, -2.739, 8.363], [-7.446, -7.482, 8.363], [-7.446, 2.004, 8.363], [-8.743, -3.445, 9.05], [-2.788, 1.299, 9.05], [-2.788, -3.445, 9.05], [-6.149, -3.444, 9.05], [-6.149, -8.188, 9.05], [-6.149, 1.299, 9.05], [-10.422, -2.413, 9.618], [-4.467, 2.33, 9.618], [-4.467, -2.413, 9.618], [-7.448, -0.035, 10.196], [-7.45, -4.782, 10.179], [-1.494, -0.038, 10.195], [-9.124, -1.065, 10.748], [-9.133, -5.818, 10.752], [-3.166, -1.065, 10.767], [-5.77, -5.811, 10.743], [-5.78, 3.668, 10.76], [-5.767, -1.06, 10.757], [-4.471, -5.102, 11.431], [-10.432, -5.108, 11.439], [-4.469, -0.361, 11.449], [-10.439, -3.5, 11.529], [-4.471, 1.249, 11.574], [-4.464, -3.492, 11.533], [-7.45, -3.655, 11.899], [-1.506, 1.074, 11.975], [-7.449, 1.086, 11.971], [-5.995, -2.354, 12.454], [-5.994, -7.095, 12.447], [-6.005, 2.396, 12.469], [-8.903, -2.355, 12.448], [-8.901, -7.088, 12.46], [-2.955, -2.352, 12.481], [-4.473, -5.858, 12.92], [-10.433, -5.853, 12.938], [-4.474, -1.096, 12.949], [-7.445, -1.226, 13.311], [-7.452, -5.966, 13.289], [-1.486, -1.224, 13.338], [-7.452, -4.368, 13.405], [-1.474, 0.368, 13.482], [-7.476, 0.361, 13.471], [-8.784, -3.71, 14.079], [-2.794, 1.003, 14.226], [-2.866, -3.746, 14.151], [-6.118, -3.71, 14.08], [-6.094, -8.439, 14.156], [-6.167, 1.036, 14.212], [-10.406, -4.661, 14.428], [-4.489, 0.098, 14.437], [-4.518, -4.689, 14.419], [-6.606, 1.424, 16.426], [-8.684, 3.028, 16.609], [-9.038, 0.504, 16.601], [-9.497, -2.017, 16.626], [-10.667, 4.535, 16.869], [-11.054, 2.07, 16.646], [-11.474, -0.487, 16.75], [-11.872, -3.011, 16.465], [-6.3, 3.974, 16.65], [-13.042, 3.643, 16.644], [-13.459, 1.136, 16.57], [-13.853, -1.382, 16.624], [-8.37, 5.57, 16.457], [-15.813, 0.174, 16.848], [-10.26, 7.198, 16.675], [-5.797, 2.568, 18.636], [-7.781, 4.192, 18.611], [-8.123, 1.643, 18.599], [-8.554, -0.882, 18.645], [-9.723, 5.776, 18.679], [-10.117, 3.166, 18.717], [-10.52, 0.684, 18.669], [-10.955, -1.895, 18.655], [-11.372, -4.365, 18.687], [-12.166, 4.818, 18.684], [-12.52, 2.264, 18.643], [-12.944, -0.248, 18.662], [-13.318, -2.808, 18.569], [-14.877, 1.361, 18.688], [-15.283, -1.227, 18.718], [-4.848, 3.738, 20.686], [-6.834, 5.319, 20.686], [-7.231, 2.789, 20.686], [-7.628, 0.259, 20.686], [-8.819, 6.9, 20.686], [-9.216, 4.37, 20.686], [-9.613, 1.84, 20.686], [-10.01, -0.689, 20.686], [-10.407, -3.219, 20.686], [-11.201, 5.951, 20.686], [-11.598, 3.422, 20.686], [-11.995, 0.892, 20.686], [-12.392, -1.638, 20.686], [-13.98, 2.473, 20.686], [-14.377, -0.057, 20.686], [-6.701, 1.419, 22.742], [-8.686, 3.0, 22.742], [-9.084, 0.47, 22.742], [-9.48, -2.06, 22.742], [-10.672, 4.581, 22.742], [-11.069, 2.051, 22.742], [-11.466, -0.478, 22.742], [-11.863, -3.008, 22.742], [-6.304, 3.948, 22.742], [-13.054, 3.632, 22.742], [-13.451, 1.103, 22.742], [-13.848, -1.427, 22.742], [-8.289, 5.53, 22.742], [-15.833, 0.154, 22.742], [-10.275, 7.111, 22.742]]}, "run_times": ["search of a film's placings with PET-MAD (144 atoms): 86 s on 16 vCPUs (AMD EPYC).", "r²SCAN+rVV10 relaxation of a slab, 5 runs (60 to 144 atoms): 43 to 665 s each on 16 vCPUs (AMD EPYC, Intel Xeon).", "r²SCAN+rVV10 levels of a slab (144 atoms): 194 s on 16 vCPUs (AMD EPYC)."]}